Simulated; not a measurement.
{"formula": "Co2ThPaO8", "space_group": "I-4m2", "property": "band gap", "method": {"name": "HSE06, without phonons or spin–orbit coupling, but for the values that name the coupling", "program": "dft", "known_error": "In our tests on 44 magnetic insulators of 3d metals, HSE06 missed the measured gap, mostly an edge of absorption, by 0.7 eV on average, and was usually too wide."}, "notes": ["Whether the gap is direct is judged in the zone of the magnetic cell, which is twice as large as the crystal's primitive cell and folds its bands.", "That is with the moments along c, and is only an estimate, since a magnet's band edges may be other states in the two methods.", "The remaining notes are on the crystal's structure and ground state.", "Few compounds of Pa have been made, so a missing competing phase is likelier than usual.", "r²SCAN+U can choose the wrong magnetic order, or give one to a crystal that really has none."], "caution": "The crystal's structure or ground state is in some doubt; see the notes after the results.", "values": {"band_gap_eV": 2.08, "gap_type": "indirect", "least_direct_gap_eV": 2.27, "band_gap_with_spin_orbit_eV": 2.06, "sizes_of_the_largest_moments_within_atomic_spheres_μB": {"Co": 3.09, "O": 0.34}}, "structure": {"cell": {"a": 7.118, "c": 6.592}, "sites": [["Co", "2a", 0, 0, 0], ["Co", "2c", 0, 0.5, 0.25], ["Th", "2b", 0, 0, 0.5], ["Pa", "2d", 0, 0.5, 0.75], ["O", "8i", 0.1942, 0, 0.1891], ["O", "8i", 0.3211, 0, 0.5622]], "relaxed_in": "r²SCAN+U (U = 2.3 eV on Co)", "starting_structure": "a calculated one from the Alexandria database"}, "ground_state": {"method": "r²SCAN+U", "program": "dft", "energy_above_hull_meV_per_atom": 156, "band_gap_eV": 0.97, "band_gap_with_spin_orbit_eV": 0.96, "magnetic_order": "antiferromagnetic", "kind_of_order_is_decided_in_this_method": false}, "notes_on_the_results": {"notes": ["The gap with spin–orbit coupling is HSE06's, less the 0.02 eV that the coupling takes from the gap in r²SCAN+U on this structure.", "The remaining notes are on the crystal's structure and ground state.", "The magnetic order is undecided, since the states that were compared may fill their orbitals differently."]}, "run_times": {"this_property": ["HSE06 single point with band energies (24 atoms, 30 k-points, bands at 5 k-points, spin-polarised): 11 min on 16 vCPUs (Intel Xeon)."]}}